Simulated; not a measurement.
{"material": "Ru₂Si on ZnS(110)", "family": "semiconductors under one contact", "design": {"semiconductor": "ZnS", "face": "(110)", "contact": "Ru2Si"}, "name": "Ru₂Si on ZnS(110)", "semiconductor": "ZnS", "semiconductor_face": "(110)", "contact": "Ru2Si", "contact_structure": "Co₂Si type", "contact_space_group": "Pnma", "spin": "none, so any magnetic order is left out", "terminating_element": null, "segregated_element": null, "method": "Periodic cells of alternating semiconductor and contact, each with two interfaces and its own orientation of the contact, which takes the strain. The learned potential PET-MAD chose each cell's endings and arrangement. Our DFT code then relaxed all but the semiconductor's middle in r²SCAN (PAW, 480 eV). A barrier joins r²SCAN's Fermi level to the bulk's HSE06 band edges through the electrostatic potential in that middle, with spin–orbit coupling in the valence edge. It and the interface energy are means of the cell's two interfaces. The interface energy is against the bulk semiconductor and the strained contact, whose strain energy is the learned potential's, at the chemical potentials given, which are in the middle of any range that is left free, and against the pure element for any added atoms. That with no reservoir has each cell at the potentials that favour it least, of those that the two crystals allow. A relaxation has settled once its forces are under 0.12 eV/Å and the next step promises under 0.03 eV, or once they are under 0.35 eV/Å and two steps have gained under 0.03 eV.", "check_against_measurements": {"summary": "The calculated electron barriers were compared with 84 published values, for cleanly laid metals and a few silicides on 16 semiconductors, and their difference between two semiconductors under one contact was 0.42 eV off (root mean square), or 0.38 eV without two partly finished cases. Diamond, SiC, GaN and ZnO were then set aside, as their barriers had been 0.6 to 1.2 eV off in separate checks of changing the contact, and on the other eleven it was 0.30 eV off, against 0.58 eV for predicting none, with barriers that were 0.16 eV too low on average, and nearly 0.4 eV on ZnS, ZnTe and CdTe. The difference between two contacts on one III–V crystal was worse than predicting none, and so was that between two nitrides or other such compounds on Si or Ge. On Ge, counting a later comparison, six of the seven contacts that were calculated under 0.35 eV measure 0.49 to 0.60. The ordered alloys, InAs, GaSb, AlSb, AlP, BP, BAs, BeTe, CdSe, the polar faces of CdS, compound contacts on any of these but Si and Ge, hole barriers, interface energies and the effect of changing the face are unchecked.", "properties": {"electron barrier": {"bar": "missed, with an error in a change of 0.42 eV, against a bar of 0.40 and 1.50 for predicting no change, once two partly finished cases are counted", "least_change_taken_as_resolved": "0.45 eV"}}, "failed": {"a barrier's change between two contacts on one III–V crystal": "an error in a change of 0.22 eV, against a bar of 0.40 and 0.17 for predicting no change", "a barrier's change between two nitrides or other such compounds on Si or Ge": "an error in a change of 0.36 eV, against a bar of 0.40 and 0.26 for predicting no change"}}, "notes": ["every interface is clean and at 0 K; the search lets the outer 3 to 4 Å of each crystal mix, which for a reactive metal can take up most or all of the contact, as that may be only 11 Å thick", "the search is short and can miss the lowest arrangement, and the barriers have no image lowering or band bending", "the k-mesh is shifted to leave out the zone's centre, so states at a band's very edge aren't sampled; a negative barrier means that the Fermi level lies in the band, and its size is rough", "VASP supplied the band edges' small steps from the k-mesh to the true extrema, and the spin–orbit shift"], "caution": "Some of these results are doubtful; see the notes after them.", "electron_barrier_eV": 1.47, "hole_barrier_eV": 1.89, "hse06_band_gap_eV": 3.36, "interface_energy_J_per_m2": 1.49, "interface_energy_with_no_reservoir_J_per_m2": 1.99, "values_are": "means over the cells", "cells_without_a_result": 0, "barrier_standard_error_eV": 0.14, "barrier_standard_error_is": "from the difference between a cell's two interfaces", "chemical_potentials_against_the_elements_eV": {"Zn": -0.98, "S": -0.98, "Ru": -0.3, "Si": -0.6}, "cells": [{"contact_face": "(001)", "contact_strains_percent": [2.4, -4.9], "area_angstrom2": 41.1, "formula": "Ru33S26Si18Zn23", "electron_barrier_eV": 1.41, "hole_barrier_eV": 1.95, "interface_energy_J_per_m2": 1.42, "rough_electron_barriers_at_the_semiconductors_upper_and_lower_faces_from_the_field_in_its_middle_eV": [1.72, 1.11], "k_mesh": [4, 4, 1], "largest_force_eV_per_angstrom": 0.062, "relaxation_settled": true, "thickest_mixed_layer_angstrom": 0.0, "contact_atoms": 51, "contact_atoms_over_3.6_angstrom_from_the_semiconductors": 36, "structure_from_the_learned_potential": {"lattice_angstrom": [[3.81, 5.388, 0.0], [-3.81, 5.388, 0.0], [-0.011, -0.449, 40.029]], "species": ["Ru", "Ru", "Si", "Si", "Ru", "Ru", "Ru", "Ru", "Si", "Si", "Ru", "S", "S", "Zn", "S", "S", "Zn", "Zn", "Zn", "Zn", "S", "S", "S", "S", "Zn", "Zn", "S", "S", "Zn", "Zn", "S", "S", "Zn", "Zn", "S", "S", "Zn", "Zn", "S", "S", "Zn", "Zn", "S", "S", "Zn", "Zn", "S", "S", "Zn", "Zn", "S", "S", "Zn", "Zn", "Zn", "Zn", "S", "S", "S", "S", "Si", "Si", "Ru", "Ru", "Ru", "Ru", "Si", "Si", "Ru", "Ru", "Ru", "Ru", "Si", "Si", "Ru", "Ru", "Ru", "Ru", "Si", "Si", "Ru", "Ru", "Ru", "Ru", "Si", "Si", "Ru", "Ru", "Ru", "Ru", "Si", "Si", "Ru", "Ru", "Ru", "Ru", "Si", "Si", "Ru", "Ru"], "cartesian_positions_angstrom": [[-1.904, 7.014, -15.201], [1.909, 6.824, -15.193], [-1.9, 3.944, -14.859], [1.91, 4.241, -14.823], [-3.515, 5.304, -13.698], [-0.285, 5.304, -13.698], [-0.186, 2.622, -13.313], [0.201, 8.01, -13.313], [1.911, 6.367, -12.925], [-1.898, 6.968, -12.818], [1.91, 4.102, -12.458], [0.222, 9.671, -11.61], [-0.211, 4.283, -11.61], [1.912, 8.062, -11.208], [-1.903, 6.837, -9.702], [1.908, 6.718, -9.403], [-3.717, 5.494, -9.43], [-0.089, 5.497, -9.427], [-1.904, 8.039, -7.714], [1.907, 8.112, -7.532], [0.011, 4.04, -7.641], [-0.008, 9.428, -7.642], [-1.904, 6.75, -5.753], [1.906, 6.721, -5.692], [-3.799, 5.385, -5.709], [-0.008, 5.385, -5.709], [0.0, 9.429, -3.81], [0.0, 4.041, -3.81], [1.905, 2.694, -3.81], [1.905, 8.082, -3.81], [-1.905, 6.735, -1.905], [1.905, 6.735, -1.905], [0.0, 0.0, -1.905], [0.0, 5.388, -1.905], [0.0, 9.429, 0.0], [0.0, 4.041, 0.0], [-1.905, 8.082, 0.0], [-1.905, 2.694, 0.0], [-1.905, 6.735, 1.905], [1.905, 6.735, 1.905], [-3.81, 5.388, 1.905], [0.0, 5.388, 1.905], [0.0, 9.429, 3.81], [0.0, 4.041, 3.81], [1.905, 2.694, 3.81], [-1.905, 2.694, 3.81], [-1.905, 6.755, 5.748], [1.905, 6.754, 5.746], [-3.81, 5.406, 5.694], [0.0, 5.406, 5.694], [-0.002, 4.035, 7.58], [0.0, 9.423, 7.58], [-1.906, 8.091, 7.694], [1.903, 8.086, 7.694], [0.0, 10.908, 9.324], [0.001, 5.52, 9.324], [1.905, 6.773, 9.634], [-1.905, 6.776, 9.639], [0.0, 9.72, 11.332], [-0.009, 4.334, 11.333], [-1.914, 6.866, 12.295], [1.897, 6.841, 12.314], [1.898, 3.866, 12.613], [-1.911, 3.844, 12.62], [-0.02, 5.716, 13.217], [0.001, 0.325, 13.216], [-0.007, 8.685, 14.026], [-0.004, 3.302, 14.028], [-1.914, 7.362, 14.679], [1.899, 7.357, 14.688], [1.9, 4.667, 15.18], [-1.911, 4.667, 15.182], [-0.006, 0.579, 15.924], [-0.005, 5.966, 15.923], [-0.004, 8.419, 16.423], [-0.01, 3.031, 16.424], [1.899, 6.542, 17.286], [-1.911, 6.557, 17.274], [1.899, 3.685, 17.652], [-1.912, 3.665, 17.67], [0.001, 10.33, 18.456], [-0.014, 4.942, 18.457], [-0.006, 7.629, 19.023], [-0.005, 2.241, 19.023], [1.898, 6.356, 19.804], [-1.912, 6.333, 19.763], [1.901, 3.859, 20.15], [-1.909, 3.846, 20.185], [0.003, 0.311, 21.056], [-0.017, 5.7, 21.058], [-0.011, 8.63, 21.501], [0.003, 3.243, 21.5], [1.901, 7.326, 22.215], [-1.91, 7.315, 22.202], [1.898, 4.613, 22.747], [-1.912, 4.617, 22.794], [0.016, 0.549, 23.534], [-0.029, 5.935, 23.539], [-0.031, 8.392, 24.017], [0.017, 3.004, 24.016]]}, "structure_relaxed_in_r2scan": {"lattice_angstrom": [[3.81, 5.388, 0.0], [-3.81, 5.388, 0.0], [-0.007, -0.43, 40.022]], "species": ["Ru", "Ru", "Si", "Si", "Ru", "Ru", "Ru", "Ru", "Si", "Si", "Ru", "S", "S", "Zn", "S", "S", "Zn", "Zn", "Zn", "Zn", "S", "S", "S", "S", "Zn", "Zn", "S", "S", "Zn", "Zn", "S", "S", "Zn", "Zn", "S", "S", "Zn", "Zn", "S", "S", "Zn", "Zn", "S", "S", "Zn", "Zn", "S", "S", "Zn", "Zn", "S", "S", "Zn", "Zn", "Zn", "Zn", "S", "S", "S", "S", "Si", "Si", "Ru", "Ru", "Ru", "Ru", "Si", "Si", "Ru", "Ru", "Ru", "Ru", "Si", "Si", "Ru", "Ru", "Ru", "Ru", "Si", "Si", "Ru", "Ru", "Ru", "Ru", "Si", "Si", "Ru", "Ru", "Ru", "Ru", "Si", "Si", "Ru", "Ru", "Ru", "Ru", "Si", "Si", "Ru", "Ru"], "cartesian_positions_angstrom": [[-1.903, 6.981, -15.234], [1.909, 6.889, -15.216], [-1.901, 3.995, -14.88], [1.909, 4.266, -14.817], [-3.51, 5.313, -13.718], [-0.29, 5.312, -13.719], [-0.148, 2.622, -13.308], [0.16, 8.01, -13.306], [1.91, 6.374, -12.959], [-1.899, 6.974, -12.823], [1.91, 4.172, -12.461], [0.212, 9.675, -11.63], [-0.202, 4.286, -11.63], [1.91, 8.061, -11.223], [-1.903, 6.824, -9.662], [1.908, 6.708, -9.403], [-3.716, 5.478, -9.425], [-0.089, 5.479, -9.426], [-1.903, 8.037, -7.698], [1.907, 8.105, -7.541], [0.009, 4.033, -7.627], [-0.005, 9.42, -7.626], [-1.904, 6.745, -5.739], [1.906, 6.722, -5.69], [-3.8, 5.384, -5.71], [-0.008, 5.384, -5.71], [0.0, 9.429, -3.81], [0.0, 4.041, -3.81], [1.905, 2.694, -3.81], [1.905, 8.082, -3.81], [-1.905, 6.735, -1.905], [1.905, 6.735, -1.905], [0.0, 0.0, -1.905], [0.0, 5.388, -1.905], [0.0, 9.429, 0.0], [0.0, 4.041, 0.0], [-1.905, 8.082, 0.0], [-1.905, 2.694, 0.0], [-1.905, 6.735, 1.905], [1.905, 6.735, 1.905], [-3.81, 5.388, 1.905], [0.0, 5.388, 1.905], [0.0, 9.429, 3.81], [0.0, 4.041, 3.81], [1.905, 2.694, 3.81], [-1.905, 2.694, 3.81], [-1.906, 6.752, 5.736], [1.903, 6.752, 5.736], [-3.811, 5.406, 5.697], [-0.002, 5.406, 5.697], [-0.003, 4.034, 7.573], [-0.003, 9.421, 7.573], [-1.908, 8.092, 7.687], [1.902, 8.09, 7.686], [-0.004, 10.9, 9.326], [-0.003, 5.513, 9.326], [1.902, 6.771, 9.612], [-1.909, 6.771, 9.613], [-0.004, 9.74, 11.353], [-0.002, 4.353, 11.354], [-1.91, 6.858, 12.291], [1.903, 6.86, 12.293], [1.901, 3.836, 12.626], [-1.908, 3.837, 12.626], [-0.003, 5.758, 13.203], [-0.004, 0.365, 13.203], [-0.002, 8.742, 14.061], [-0.005, 3.361, 14.064], [-1.91, 7.376, 14.669], [1.903, 7.375, 14.674], [1.902, 4.678, 15.181], [-1.91, 4.679, 15.181], [-0.004, 0.58, 15.923], [-0.003, 5.966, 15.922], [-0.005, 8.376, 16.418], [-0.002, 2.989, 16.419], [1.901, 6.544, 17.259], [-1.908, 6.546, 17.255], [1.902, 3.688, 17.64], [-1.909, 3.685, 17.637], [-0.004, 10.292, 18.441], [-0.003, 4.905, 18.441], [-0.002, 7.587, 19.009], [-0.005, 2.199, 19.009], [1.902, 6.365, 19.817], [-1.908, 6.357, 19.792], [1.902, 3.854, 20.182], [-1.908, 3.85, 20.174], [0.005, 0.29, 21.046], [-0.012, 5.678, 21.047], [-0.002, 8.609, 21.458], [-0.005, 3.221, 21.457], [1.902, 7.34, 22.219], [-1.908, 7.346, 22.221], [1.901, 4.641, 22.756], [-1.908, 4.629, 22.759], [0.013, 0.543, 23.53], [-0.021, 5.932, 23.531], [-0.039, 8.411, 24.05], [0.032, 3.023, 24.05]]}}, {"contact_face": "(001)", "contact_strains_percent": [2.4, -4.9], "area_angstrom2": 61.6, "formula": "Ru42S39Si24Zn38", "electron_barrier_eV": 1.38, "hole_barrier_eV": 1.98, "interface_energy_J_per_m2": 1.47, "rough_electron_barriers_at_the_semiconductors_upper_and_lower_faces_from_the_field_in_its_middle_eV": [1.65, 1.11], "k_mesh": [4, 4, 1], "largest_force_eV_per_angstrom": 0.075, "relaxation_settled": true, "thickest_mixed_layer_angstrom": 0.0, "contact_atoms": 66, "contact_atoms_over_3.6_angstrom_from_the_semiconductors": 43, "structure_from_the_learned_potential": {"lattice_angstrom": [[3.81, 5.388, 0.0], [-7.62, 5.388, 0.0], [1.204, -0.421, 38.849]], "species": ["Ru", "Ru", "Ru", "Ru", "Ru", "Ru", "Si", "Si", "Si", "Ru", "Ru", "Ru", "Ru", "Ru", "Si", "Si", "Si", "Ru", "S", "Zn", "Zn", "S", "Zn", "S", "S", "S", "Zn", "Zn", "S", "Zn", "Zn", "Zn", "S", "Zn", "S", "S", "S", "S", "S", "Zn", "Zn", "Zn", "S", "S", "S", "Zn", "Zn", "Zn", "S", "S", "S", "Zn", "Zn", "Zn", "S", "S", "S", "Zn", "Zn", "Zn", "S", "S", "S", "Zn", "Zn", "Zn", "S", "S", "S", "Zn", "Zn", "Zn", "S", "S", "S", "Zn", "Zn", "Zn", "S", "S", "S", "Zn", "Zn", "Zn", "Zn", "Zn", "Zn", "S", "S", "S", "S", "Zn", "S", "Zn", "S", "Si", "Si", "Ru", "Ru", "Si", "Ru", "Ru", "Ru", "Ru", "Si", "Si", "Si", "Ru", "Ru", "Ru", "Ru", "Ru", "Ru", "Si", "Si", "Si", "Ru", "Ru", "Ru", "Ru", "Ru", "Ru", "Si", "Si", "Si", "Ru", "Ru", "Ru", "Ru", "Ru", "Ru", "Si", "Si", "Si", "Ru", "Ru", "Ru", "Ru", "Ru", "Ru", "Si", "Si", "Si"], "cartesian_positions_angstrom": [[-3.808, 6.615, -16.036], [-2.6, 3.268, -16.01], [2.562, 4.913, -15.98], [-6.384, 5.808, -15.551], [-1.294, 7.569, -15.542], [0.013, 4.086, -15.431], [-1.975, 5.334, -14.984], [-3.041, 8.897, -14.611], [-0.429, 1.938, -14.574], [-5.305, 8.163, -14.249], [1.127, 6.599, -14.27], [-4.409, 4.42, -14.033], [-2.968, 6.62, -13.391], [3.432, 5.222, -13.346], [1.002, 4.505, -13.323], [-5.809, 6.135, -13.286], [-0.724, 7.555, -13.258], [-1.861, 3.778, -13.26], [-3.446, 4.835, -11.944], [-1.788, 1.532, -11.909], [-5.59, 7.994, -11.579], [-0.109, 3.925, -11.492], [-2.231, 7.908, -11.33], [-3.848, 9.532, -11.237], [-5.706, 6.759, -9.574], [1.86, 6.722, -9.6], [-3.797, 5.439, -9.576], [-0.012, 5.34, -9.578], [-1.863, 6.738, -9.402], [-3.82, 10.844, -9.368], [-1.923, 2.707, -7.677], [-5.696, 8.079, -7.636], [-3.815, 4.064, -7.697], [-1.894, 8.106, -7.53], [0.004, 4.014, -7.662], [-3.801, 9.432, -7.549], [-1.896, 6.715, -5.689], [-5.708, 6.737, -5.73], [-1.92, 1.365, -5.758], [-3.809, 5.377, -5.727], [-7.628, 5.414, -5.674], [0.009, 5.361, -5.731], [-3.81, 4.041, -3.81], [-3.81, 9.429, -3.81], [0.0, 4.041, -3.81], [-1.905, 8.082, -3.81], [-5.715, 8.082, -3.81], [-1.905, 2.694, -3.81], [-1.905, 6.735, -1.905], [-5.715, 6.735, -1.905], [-1.905, 1.347, -1.905], [-3.81, 5.388, -1.905], [-3.81, 10.776, -1.905], [0.0, 5.388, -1.905], [-3.81, 4.041, 0.0], [-3.81, 9.429, 0.0], [0.0, 4.041, 0.0], [-1.905, 8.082, 0.0], [-5.715, 8.082, 0.0], [-1.905, 2.694, 0.0], [-1.905, 6.735, 1.905], [-5.715, 6.735, 1.905], [-1.905, 1.347, 1.905], [-3.81, 5.388, 1.905], [-7.62, 5.388, 1.905], [0.0, 5.388, 1.905], [-3.81, 4.041, 3.81], [-3.81, 9.429, 3.81], [0.0, 4.041, 3.81], [-1.905, 8.082, 3.81], [-5.715, 8.082, 3.81], [-1.905, 2.694, 3.81], [-1.898, 6.728, 5.712], [-5.724, 6.745, 5.724], [-1.905, 1.354, 5.725], [-3.814, 5.397, 5.705], [-7.628, 5.394, 5.703], [0.011, 5.372, 5.743], [-3.795, 4.019, 7.577], [-3.813, 9.419, 7.593], [-0.017, 4.052, 7.687], [-5.73, 8.114, 7.623], [-1.899, 8.082, 7.607], [-1.906, 2.638, 7.693], [3.683, 5.497, 9.384], [-3.742, 5.339, 9.461], [0.066, 5.518, 9.497], [-5.702, 6.652, 9.47], [-1.908, 6.761, 9.536], [1.898, 6.854, 9.664], [-3.918, 9.462, 11.288], [-1.828, 8.2, 11.372], [-3.703, 4.057, 11.427], [-5.704, 7.147, 11.675], [0.099, 4.294, 11.688], [-0.819, 2.717, 12.928], [-2.964, 10.29, 13.085], [2.0, 3.984, 13.09], [0.665, 7.597, 13.116], [-2.052, 6.457, 13.114], [-4.313, 5.549, 13.209], [-0.36, 5.048, 13.894], [0.959, 1.616, 14.026], [-1.773, 8.578, 14.158], [-4.366, 7.715, 14.416], [1.798, 5.912, 14.496], [-3.328, 3.971, 14.659], [-3.929, 9.987, 15.233], [-1.35, 2.728, 15.265], [-2.636, 6.201, 15.353], [-0.05, 7.124, 15.774], [1.202, 3.696, 15.792], [-5.168, 5.402, 15.814], [-1.906, 8.561, 16.608], [0.647, 1.43, 16.515], [-0.72, 4.936, 16.495], [-4.248, 7.774, 16.946], [2.156, 5.981, 16.999], [-3.003, 4.116, 17.057], [-1.849, 6.551, 17.892], [-3.122, 10.19, 17.882], [-0.599, 2.978, 17.864], [-4.244, 5.759, 18.226], [2.169, 3.948, 18.254], [0.82, 7.494, 18.245], [-0.981, 8.907, 19.066], [-6.066, 7.139, 19.046], [0.31, 5.279, 18.989], [-3.516, 8.016, 19.572], [-0.968, 0.805, 19.59], [-2.246, 4.422, 19.618], [-1.696, 6.626, 20.393], [-2.963, 10.231, 20.431], [-0.428, 3.024, 20.357], [-4.446, 5.697, 20.734], [1.983, 3.868, 20.78], [0.711, 7.446, 20.736], [-1.75, 8.596, 21.674], [0.778, 1.503, 21.69], [-0.325, 5.062, 21.536], [-4.466, 7.658, 22.134], [1.994, 5.911, 22.1], [-3.302, 4.044, 22.032]]}, "structure_relaxed_in_r2scan": {"lattice_angstrom": [[3.81, 5.388, 0.0], [-7.62, 5.388, 0.0], [1.175, -0.421, 38.843]], "species": ["Ru", "Ru", "Ru", "Ru", "Ru", "Ru", "Si", "Si", "Si", "Ru", "Ru", "Ru", "Ru", "Ru", "Si", "Si", "Si", "Ru", "S", "Zn", "Zn", "S", "Zn", "S", "S", "S", "Zn", "Zn", "S", "Zn", "Zn", "Zn", "S", "Zn", "S", "S", "S", "S", "S", "Zn", "Zn", "Zn", "S", "S", "S", "Zn", "Zn", "Zn", "S", "S", "S", "Zn", "Zn", "Zn", "S", "S", "S", "Zn", "Zn", "Zn", "S", "S", "S", "Zn", "Zn", "Zn", "S", "S", "S", "Zn", "Zn", "Zn", "S", "S", "S", "Zn", "Zn", "Zn", "S", "S", "S", "Zn", "Zn", "Zn", "Zn", "Zn", "Zn", "S", "S", "S", "S", "Zn", "S", "Zn", "S", "Si", "Si", "Ru", "Ru", "Si", "Ru", "Ru", "Ru", "Ru", "Si", "Si", "Si", "Ru", "Ru", "Ru", "Ru", "Ru", "Ru", "Si", "Si", "Si", "Ru", "Ru", "Ru", "Ru", "Ru", "Ru", "Si", "Si", "Si", "Ru", "Ru", "Ru", "Ru", "Ru", "Ru", "Si", "Si", "Si", "Ru", "Ru", "Ru", "Ru", "Ru", "Ru", "Si", "Si", "Si"], "cartesian_positions_angstrom": [[-3.777, 6.614, -16.046], [-2.579, 3.247, -16.011], [2.599, 4.882, -15.985], [-6.381, 5.82, -15.527], [-1.283, 7.562, -15.562], [0.028, 4.04, -15.464], [-1.921, 5.317, -14.985], [-3.048, 8.88, -14.645], [-0.528, 1.911, -14.606], [-5.296, 8.177, -14.212], [1.068, 6.523, -14.289], [-4.424, 4.4, -14.013], [-2.955, 6.591, -13.399], [3.44, 5.217, -13.359], [0.935, 4.464, -13.312], [-5.811, 6.136, -13.277], [-0.739, 7.54, -13.265], [-1.84, 3.731, -13.279], [-3.425, 4.82, -11.962], [-1.762, 1.533, -11.928], [-5.585, 7.981, -11.571], [-0.113, 3.902, -11.447], [-2.301, 7.922, -11.351], [-3.884, 9.555, -11.202], [-5.707, 6.752, -9.547], [1.853, 6.729, -9.598], [-3.801, 5.445, -9.56], [-0.017, 5.357, -9.579], [-1.878, 6.756, -9.415], [-3.829, 10.857, -9.346], [-1.922, 2.708, -7.68], [-5.698, 8.088, -7.632], [-3.813, 4.064, -7.682], [-1.904, 8.113, -7.543], [-0.002, 4.023, -7.658], [-3.808, 9.438, -7.533], [-1.896, 6.72, -5.693], [-5.709, 6.74, -5.721], [-1.922, 1.37, -5.752], [-3.809, 5.384, -5.726], [-7.631, 5.425, -5.667], [0.009, 5.367, -5.733], [-3.81, 4.041, -3.81], [-3.81, 9.429, -3.81], [0.0, 4.041, -3.81], [-1.905, 8.082, -3.81], [-5.715, 8.082, -3.81], [-1.905, 2.694, -3.81], [-1.905, 6.735, -1.905], [-5.715, 6.735, -1.905], [-1.905, 1.347, -1.905], [-3.81, 5.388, -1.905], [-3.81, 10.776, -1.905], [0.0, 5.388, -1.905], [-3.81, 4.041, 0.0], [-3.81, 9.429, 0.0], [0.0, 4.041, 0.0], [-1.905, 8.082, 0.0], [-5.715, 8.082, 0.0], [-1.905, 2.694, 0.0], [-1.905, 6.735, 1.905], [-5.715, 6.735, 1.905], [-1.905, 1.347, 1.905], [-3.81, 5.388, 1.905], [-7.62, 5.388, 1.905], [0.0, 5.388, 1.905], [-3.81, 4.041, 3.81], [-3.81, 9.429, 3.81], [0.0, 4.041, 3.81], [-1.905, 8.082, 3.81], [-5.715, 8.082, 3.81], [-1.905, 2.694, 3.81], [-1.9, 6.733, 5.71], [-5.724, 6.75, 5.724], [-1.908, 1.358, 5.724], [-3.814, 5.406, 5.701], [-7.63, 5.404, 5.698], [0.008, 5.377, 5.74], [-3.8, 4.032, 7.57], [-3.818, 9.429, 7.582], [-0.016, 4.054, 7.677], [-5.728, 8.119, 7.63], [-1.902, 8.101, 7.603], [-1.912, 2.654, 7.691], [3.676, 5.508, 9.378], [-3.746, 5.35, 9.461], [0.059, 5.529, 9.487], [-5.711, 6.662, 9.474], [-1.906, 6.776, 9.522], [1.888, 6.86, 9.65], [-3.927, 9.462, 11.252], [-1.814, 8.209, 11.384], [-3.685, 4.064, 11.399], [-5.747, 7.168, 11.688], [0.119, 4.279, 11.694], [-0.813, 2.764, 12.991], [-3.007, 10.278, 13.076], [2.032, 3.988, 13.075], [0.687, 7.589, 13.104], [-2.045, 6.461, 13.116], [-4.314, 5.554, 13.211], [-0.366, 5.047, 13.903], [0.948, 1.591, 14.043], [-1.748, 8.597, 14.102], [-4.4, 7.704, 14.418], [1.771, 5.888, 14.546], [-3.321, 3.963, 14.666], [-3.931, 9.946, 15.243], [-1.363, 2.71, 15.294], [-2.644, 6.216, 15.341], [-0.057, 7.127, 15.799], [1.193, 3.656, 15.799], [-5.154, 5.377, 15.843], [-1.928, 8.531, 16.546], [0.679, 1.402, 16.569], [-0.715, 4.93, 16.49], [-4.251, 7.774, 16.937], [2.182, 5.987, 17.006], [-2.974, 4.146, 17.052], [-1.84, 6.546, 17.882], [-3.132, 10.135, 17.876], [-0.597, 2.97, 17.858], [-4.226, 5.768, 18.241], [2.132, 3.936, 18.231], [0.798, 7.497, 18.216], [-0.948, 8.917, 19.054], [-6.029, 7.126, 19.043], [0.334, 5.296, 18.99], [-3.486, 8.008, 19.558], [-0.95, 0.826, 19.578], [-2.215, 4.426, 19.632], [-1.712, 6.625, 20.401], [-3.001, 10.23, 20.42], [-0.441, 3.02, 20.377], [-4.466, 5.672, 20.742], [1.99, 3.834, 20.778], [0.701, 7.447, 20.752], [-1.744, 8.624, 21.645], [0.781, 1.496, 21.68], [-0.295, 5.081, 21.536], [-4.462, 7.627, 22.148], [2.026, 5.899, 22.064], [-3.323, 4.04, 22.059]]}}, {"contact_face": "(010)", "contact_strains_percent": [3.0, 2.4], "area_angstrom2": 41.1, "formula": "Ru32S30Si16Zn28", "electron_barrier_eV": 1.61, "hole_barrier_eV": 1.75, "interface_energy_J_per_m2": 1.59, "rough_electron_barriers_at_the_semiconductors_upper_and_lower_faces_from_the_field_in_its_middle_eV": [1.67, 1.54], "k_mesh": [6, 4, 1], "largest_force_eV_per_angstrom": 0.079, "relaxation_settled": true, "thickest_mixed_layer_angstrom": 0.0, "contact_atoms": 48, "contact_atoms_over_3.6_angstrom_from_the_semiconductors": 35, "structure_from_the_learned_potential": {"lattice_angstrom": [[0.0, 5.388, 0.0], [-7.62, 0.0, 0.0], [-0.104, 0.29, 44.179]], "species": ["Ru", "Ru", "Ru", "Si", "Si", "Ru", "Si", "Ru", "Si", "Ru", "Ru", "Ru", "S", "S", "Zn", "S", "Zn", "Zn", "S", "S", "S", "Zn", "Zn", "Zn", "Zn", "S", "S", "S", "S", "Zn", "Zn", "S", "S", "Zn", "Zn", "S", "S", "Zn", "Zn", "S", "S", "Zn", "Zn", "S", "S", "Zn", "Zn", "S", "S", "Zn", "Zn", "S", "S", "Zn", "Zn", "S", "S", "Zn", "Zn", "Zn", "Zn", "S", "S", "Zn", "S", "Zn", "S", "Zn", "S", "S", "Ru", "Ru", "Ru", "Si", "Si", "Ru", "Ru", "Si", "Si", "Ru", "Ru", "Ru", "Ru", "Si", "Ru", "Ru", "Si", "Ru", "Si", "Ru", "Ru", "Si", "Ru", "Ru", "Ru", "Si", "Ru", "Ru", "Si", "Ru", "Si", "Ru", "Ru", "Si", "Ru", "Ru"], "cartesian_positions_angstrom": [[-6.123, 0.337, -17.314], [-1.149, 4.967, -17.291], [-6.66, 3.021, -17.264], [-3.723, 4.661, -17.242], [-1.37, 2.025, -17.231], [-3.993, 2.241, -17.178], [-7.581, 4.31, -15.377], [-2.717, 0.523, -15.336], [-5.012, 1.142, -15.335], [-2.204, 3.242, -15.32], [-5.094, 4.121, -15.297], [-0.126, 1.363, -15.209], [-5.926, 2.373, -13.829], [-1.775, 1.768, -13.622], [-3.506, 4.627, -13.392], [-0.03, 4.193, -11.531], [-5.832, 2.852, -11.368], [-1.767, 2.755, -11.326], [-3.781, 3.966, -11.293], [-5.737, 1.361, -9.584], [-1.881, 1.344, -9.513], [-0.001, 5.339, -9.554], [-3.81, 5.453, -9.486], [-5.719, 2.694, -7.644], [-1.901, 2.713, -7.614], [-3.816, 4.054, -7.619], [-7.613, 4.047, -7.616], [-5.714, 1.356, -5.73], [-1.906, 1.351, -5.719], [-3.813, 0.003, -5.704], [0.003, 0.005, -5.708], [-3.81, 4.041, -3.81], [0.0, 4.041, -3.81], [-1.905, 2.694, -3.81], [-5.715, 2.694, -3.81], [-1.905, 1.347, -1.905], [-5.715, 1.347, -1.905], [0.0, 0.0, -1.905], [-3.81, 0.0, -1.905], [0.0, 4.041, 0.0], [-3.81, 4.041, 0.0], [-5.715, 2.694, 0.0], [-1.905, 2.694, 0.0], [-5.715, 1.347, 1.905], [-1.905, 1.347, 1.905], [-3.81, 0.0, 1.905], [0.0, 0.0, 1.905], [-3.81, 4.041, 3.81], [0.0, 4.041, 3.81], [-1.905, 2.694, 3.81], [-5.715, 2.694, 3.81], [-1.902, 1.352, 5.727], [-5.714, 1.348, 5.716], [-0.0, 0.001, 5.706], [-3.806, 0.0, 5.714], [-7.616, 4.04, 7.609], [-3.806, 4.045, 7.621], [-5.704, 2.693, 7.621], [-1.909, 2.696, 7.641], [-0.017, 5.438, 9.474], [-3.779, 5.319, 9.579], [-5.687, 1.316, 9.52], [-1.921, 1.361, 9.57], [-5.595, 2.812, 11.257], [-0.009, 3.976, 11.289], [-2.015, 2.745, 11.448], [-3.798, 4.159, 11.553], [-7.354, 4.773, 13.353], [-5.71, 2.087, 13.602], [-2.204, 1.539, 13.686], [-4.052, 2.502, 15.172], [-1.383, 5.164, 15.222], [-6.126, 0.611, 15.273], [-1.335, 2.735, 15.262], [-3.863, 4.95, 15.33], [-6.633, 3.331, 15.323], [-0.3, 1.644, 17.122], [-5.284, 1.852, 17.192], [-0.036, 4.62, 17.186], [-2.947, 0.859, 17.212], [-5.061, 4.306, 17.248], [-2.417, 3.55, 17.246], [-4.134, 2.52, 19.184], [-1.559, 2.299, 19.124], [-6.208, 0.622, 19.129], [-1.233, 5.247, 19.156], [-3.752, 5.01, 19.164], [-6.805, 3.311, 19.135], [-5.43, 1.856, 21.095], [-0.322, 1.647, 21.102], [-2.392, 3.553, 21.075], [-7.574, 4.56, 21.091], [-5.05, 4.351, 21.086], [-2.968, 0.861, 21.109], [-4.133, 2.527, 23.022], [-1.622, 2.312, 23.028], [-6.202, 0.618, 23.055], [-1.236, 5.208, 23.042], [-3.764, 4.995, 23.037], [-6.778, 3.309, 23.026], [-5.363, 1.875, 24.999], [-0.328, 1.651, 24.942], [-2.394, 3.548, 24.997], [-7.564, 4.551, 24.969], [-5.042, 4.314, 24.977], [-2.99, 0.861, 24.986]]}, "structure_relaxed_in_r2scan": {"lattice_angstrom": [[0.0, 5.388, 0.0], [-7.62, 0.0, 0.0], [-0.099, 0.273, 44.219]], "species": ["Ru", "Ru", "Ru", "Si", "Si", "Ru", "Si", "Ru", "Si", "Ru", "Ru", "Ru", "S", "S", "Zn", "S", "Zn", "Zn", "S", "S", "S", "Zn", "Zn", "Zn", "Zn", "S", "S", "S", "S", "Zn", "Zn", "S", "S", "Zn", "Zn", "S", "S", "Zn", "Zn", "S", "S", "Zn", "Zn", "S", "S", "Zn", "Zn", "S", "S", "Zn", "Zn", "S", "S", "Zn", "Zn", "S", "S", "Zn", "Zn", "Zn", "Zn", "S", "S", "Zn", "S", "Zn", "S", "Zn", "S", "S", "Ru", "Ru", "Ru", "Si", "Si", "Ru", "Ru", "Si", "Si", "Ru", "Ru", "Ru", "Ru", "Si", "Ru", "Ru", "Si", "Ru", "Si", "Ru", "Ru", "Si", "Ru", "Ru", "Ru", "Si", "Ru", "Ru", "Si", "Ru", "Si", "Ru", "Ru", "Si", "Ru", "Ru"], "cartesian_positions_angstrom": [[-6.139, 0.372, -17.322], [-1.168, 4.992, -17.312], [-6.661, 3.075, -17.295], [-3.737, 4.695, -17.27], [-1.371, 2.048, -17.232], [-3.993, 2.259, -17.191], [-7.609, 4.367, -15.397], [-2.728, 0.51, -15.3], [-5.009, 1.158, -15.355], [-2.204, 3.252, -15.332], [-5.128, 4.125, -15.33], [-0.101, 1.375, -15.219], [-5.901, 2.384, -13.822], [-1.777, 1.778, -13.633], [-3.544, 4.558, -13.4], [-0.018, 4.177, -11.531], [-5.824, 2.836, -11.335], [-1.754, 2.74, -11.313], [-3.773, 3.945, -11.276], [-5.731, 1.337, -9.566], [-1.869, 1.324, -9.504], [0.007, 5.316, -9.554], [-3.8, 5.444, -9.484], [-5.713, 2.682, -7.638], [-1.896, 2.701, -7.612], [-3.81, 4.041, -7.615], [-7.608, 4.033, -7.609], [-5.71, 1.347, -5.722], [-1.904, 1.344, -5.714], [-3.809, -0.002, -5.71], [0.005, 0.002, -5.713], [-3.81, 4.041, -3.81], [0.0, 4.041, -3.81], [-1.905, 2.694, -3.81], [-5.715, 2.694, -3.81], [-1.905, 1.347, -1.905], [-5.715, 1.347, -1.905], [0.0, 0.0, -1.905], [-3.81, 0.0, -1.905], [0.0, 4.041, 0.0], [-3.81, 4.041, 0.0], [-5.715, 2.694, 0.0], [-1.905, 2.694, 0.0], [-5.715, 1.347, 1.905], [-1.905, 1.347, 1.905], [-3.81, 0.0, 1.905], [0.0, 0.0, 1.905], [-3.81, 4.041, 3.81], [0.0, 4.041, 3.81], [-1.905, 2.694, 3.81], [-5.715, 2.694, 3.81], [-1.901, 1.353, 5.724], [-5.712, 1.348, 5.714], [0.001, 0.005, 5.707], [-3.804, 0.004, 5.716], [-7.614, 4.045, 7.607], [-3.802, 4.046, 7.617], [-5.701, 2.699, 7.617], [-1.906, 2.701, 7.637], [-0.01, 5.456, 9.467], [-3.773, 5.327, 9.574], [-5.679, 1.327, 9.516], [-1.918, 1.368, 9.562], [-5.592, 2.833, 11.249], [-0.006, 3.994, 11.28], [-2.013, 2.761, 11.441], [-3.792, 4.173, 11.545], [-7.393, 4.806, 13.345], [-5.708, 2.092, 13.609], [-2.183, 1.536, 13.658], [-4.024, 2.507, 15.167], [-1.409, 5.167, 15.238], [-6.119, 0.617, 15.275], [-1.331, 2.722, 15.269], [-3.886, 4.909, 15.337], [-6.645, 3.358, 15.282], [-0.298, 1.634, 17.12], [-5.292, 1.855, 17.176], [-0.044, 4.598, 17.198], [-2.944, 0.826, 17.227], [-5.068, 4.301, 17.255], [-2.422, 3.531, 17.249], [-4.148, 2.522, 19.172], [-1.556, 2.304, 19.128], [-6.203, 0.655, 19.143], [-1.239, 5.251, 19.16], [-3.786, 5.03, 19.171], [-6.805, 3.333, 19.136], [-5.412, 1.836, 21.116], [-0.33, 1.644, 21.105], [-2.399, 3.54, 21.077], [-7.595, 4.543, 21.101], [-5.053, 4.337, 21.096], [-2.979, 0.844, 21.116], [-4.14, 2.53, 23.048], [-1.601, 2.337, 23.035], [-6.208, 0.632, 23.077], [-1.239, 5.221, 23.055], [-3.789, 5.013, 23.052], [-6.789, 3.328, 23.042], [-5.364, 1.868, 25.024], [-0.342, 1.65, 24.979], [-2.392, 3.517, 25.008], [-7.597, 4.536, 24.986], [-5.047, 4.305, 24.999], [-2.993, 0.839, 25.006]]}}], "notes_on_the_results": {"notes": ["in cells 1 and 3 the two interfaces together are rich in the semiconductor's anions, as the search could choose among a face's endings and add atoms; a real contact with fewer to draw on could have another barrier", "the search could add or remove atoms at the chemical potentials given, as if from a reservoir, and the interface energy includes what that gained; had the two crystals been their only source, with pure elements left over, the same cells would give 1.99 J/m², or less if those elements reacted in turn", "the calculated gap is 0.2 to 0.4 eV narrower than the measured one"]}, "run_times": ["structure search with the learned potential PET-MAD, 4 runs (100 to 190 atoms): 470 to 1,000 s each on 16 vCPUs (AMD EPYC).", "r²SCAN relaxation in our DFT code, 3 runs (100 to 143 atoms): 70 to 175 s each on 16 vCPUs (AMD EPYC).", "r²SCAN single point in our DFT code (100 atoms): 239 s on 16 vCPUs (AMD EPYC).", "r²SCAN single point in our DFT code, 2 runs (106 to 143 atoms): 126 to 312 s each on 16 vCPUs (AMD EPYC, Intel Xeon)."]}